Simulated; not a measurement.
{"formula": "HgIn2S4", "space_group": "Fd-3m", "property": "infrared spectrum", "method": {"name": "r²SCAN, from the harmonic vibrations at Γ and the Born charges", "program": "dft", "known_error": "In our tests of r²SCAN on 200 measured infrared and Raman lines of 41 crystals, half of the frequencies were within 1.6% and nine in ten within 7%, soft ones worst, but no intensity was compared with a measurement."}, "notes": ["By symmetry, the optical modes are A1g + Eg + 3T2g, seen in Raman spectra alone; 4T1u, seen in infrared spectra alone; and 2A2u + 2Eu + T1g + 2T2u, seen in neither.", "Only a few kinds of bond are examined in naming a mode's motion, so it may also stretch others.", "The lines are at their harmonic, transverse frequencies. Stability away from Γ wasn't calculated. Intensities are areas, averaged over directions and for a mole of the formula as it's written. A relative one has the largest as 100, and is null where symmetry forbids the line. Only the main shares of the kinetic energy are given.", "The values leave out spin–orbit coupling."], "caution": "The crystal's structure or ground state is in some doubt; see the notes after the results.", "values": {"infrared_active_lines": 4, "strongest_line_cm-1": 209, "its_intensity_km_per_mol": 2529, "total_intensity_km_per_mol": 3252, "highest_polar_longitudinal_frequency_cm-1": 316, "lines": [{"frequency_cm-1": 46, "symmetry": "T1u", "relative_intensity": 2, "raman_active": false, "kinetic_energy": "Hg 49%, In 36%"}, {"frequency_cm-1": 53, "symmetry": "T2u", "relative_intensity": null, "raman_active": false, "kinetic_energy": "In 87%"}, {"frequency_cm-1": 60, "symmetry": "T2g", "relative_intensity": null, "raman_active": true, "kinetic_energy": "Hg 98%"}, {"frequency_cm-1": 80, "symmetry": "Eu", "relative_intensity": null, "raman_active": false, "kinetic_energy": "In 94%"}, {"frequency_cm-1": 154, "symmetry": "T1u", "relative_intensity": 7, "raman_active": false, "kinetic_energy": "In 76%"}, {"frequency_cm-1": 175, "symmetry": "T1g", "relative_intensity": null, "raman_active": false, "kinetic_energy": "S 100%", "motion": "stretches In–S"}, {"frequency_cm-1": 186, "symmetry": "A2u", "relative_intensity": null, "raman_active": false, "kinetic_energy": "In 96%"}, {"frequency_cm-1": 187, "symmetry": "Eg", "relative_intensity": null, "raman_active": true, "kinetic_energy": "S 100%", "motion": "stretches In–S"}, {"frequency_cm-1": 209, "symmetry": "T1u", "relative_intensity": 100, "raman_active": false, "kinetic_energy": "S 65%, In 35%", "motion": "stretches In–S"}, {"frequency_cm-1": 222, "symmetry": "T2g", "relative_intensity": null, "raman_active": true, "kinetic_energy": "S 99%"}, {"frequency_cm-1": 226, "symmetry": "T2u", "relative_intensity": null, "raman_active": false, "kinetic_energy": "S 87%", "motion": "stretches In–S"}, {"frequency_cm-1": 274, "symmetry": "Eu", "relative_intensity": null, "raman_active": false, "kinetic_energy": "S 94%", "motion": "stretches In–S"}, {"frequency_cm-1": 286, "symmetry": "T1u", "relative_intensity": 19, "raman_active": false, "kinetic_energy": "S 88%", "motion": "stretches In–S and Hg–S"}, {"frequency_cm-1": 295, "symmetry": "T2g", "relative_intensity": null, "raman_active": true, "kinetic_energy": "S 99%", "motion": "stretches In–S"}, {"frequency_cm-1": 350, "symmetry": "A2u", "relative_intensity": null, "raman_active": false, "kinetic_energy": "S 96%", "motion": "stretches In–S and Hg–S"}, {"frequency_cm-1": 351, "symmetry": "A1g", "relative_intensity": null, "raman_active": true, "kinetic_energy": "S 100%", "motion": "stretches Hg–S and In–S"}]}, "structure": {"origin_choice": 2, "cell": {"a": 10.943}, "sites": [["Hg", "8a", 0.125, 0.125, 0.125], ["In", "16d", 0.5, 0.5, 0.5], ["S", "32e", 0.2601, 0.2601, 0.2601]], "relaxed_in": "r²SCAN", "starting_structure": "a measured one from the Crystallography Open Database"}, "ground_state": {"method": "r²SCAN", "program": "dft", "energy_above_hull_meV_per_atom": 0, "magnetic_order": "none"}, "notes_on_the_results": {"notes": ["The Born charges, as means over directions and each element's atoms, are 3.00 for Hg, 3.59 for In and −2.54 for S. A line's dipole needn't follow from the mean Born charges, since their principal values run from −3.28 to −2.17 for S. A flat surface's strongest phonon polariton, at which the permittivity is −1, lies at 310 cm⁻¹, and most of its motion is that of lines of higher frequency than the one at 209 cm⁻¹.", "The remaining notes are on the crystal's structure and ground state.", "Learned potentials relaxed some other structures of this formula and put them higher, and DFT didn't calculate them, so one may still be lower.", "Without spin–orbit coupling, a narrow gap in r²SCAN of a compound of Sb, Te, Hg or Tl can be too wide as well as too narrow."]}, "run_times": {"this_property": ["r²SCAN DFPT Γ-point phonons, permittivity and Born charges with their ground state (14 atoms, 4×4×4 k-mesh, 6×6×6 k-mesh for the density and further k-points of its own for the field's response): 62 s on 16 vCPUs (AMD EPYC)."]}}